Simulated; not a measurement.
{"formula": "C18H12BrNO3", "space_group": "P1", "property": "refractive index and optical absorption", "method": {"name": "r²SCAN+rVV10 by independent particles, moved to HSE06's gap, without excitons, local fields, phonons or spin–orbit coupling", "program": "dft", "known_error": "In our tests on three crystals of molecules or rare-gas atoms the refractive index was 6 to 9% too high, partly because their relaxed cells are denser than the measured ones."}, "notes": ["Local fields, which are strong in a molecule or a molecular ion, would lower the index most along its bonds, and can halve the birefringence, though they hardly changed a carbonate's.", "The onsets rest on HSE06's gap, which is too narrow in such crystals, and leave out excitons, which lower a real edge and so take back much of that error, or reverse it. In our two tests, that gap lay 0.3 and 0.4 eV above the measured edge of absorption.", "Coordinates of k are in the reciprocal axes of the conventional cell.", "The remaining notes are on the crystal's structure and ground state.", "In a crystal of molecules, the gap in r²SCAN+rVV10 was typically 35 to 45% narrower than by G₀W₀ in our tests."], "caution": "Some of these results are doubtful; see the notes after them.", "values": {"refractive_index_at_long_wavelengths": 1.8, "electronic_permittivity": 3.25, "refractive_index_at_589_nm": 1.86, "refractive_index_at_589_nm_by_polarisation": {"at 41° from b": 1.7, "at 58° from a": 1.92, "at 48° from c": 1.96}, "birefringence_at_long_wavelengths": 0.222, "birefringence_at_589_nm": 0.253, "abbe_number": 18, "onset_of_direct_absorption_at_1_per_μm_eV": 3.28, "onset_above_band_gap_eV": 0.04, "onset_of_direct_absorption_at_10_per_μm_eV": 3.99, "direct_absorption_at_589_nm_per_μm": 0, "efficiency_of_an_ideal_solar_cell_0.5_μm_thick_by_direct_absorption_percent": 1.3}, "structure": {"cell": {"a": 9.63, "b": 9.769, "c": 10.229, "alpha": 110.2, "beta": 98.4, "gamma": 116.11}, "sites": [["C", "1a", 0, 0, 0], ["C", "1a", 0.005, 0.7435, 0.8725], ["C", "1a", 0.081, 0.9234, 0.9394], ["C", "1a", 0.2443, 0.7546, 0.6206], ["C", "1a", 0.2686, 0.7049, 0.4833], ["C", "1a", 0.2745, 0.0841, 0.4517], ["C", "1a", 0.2799, 0.1783, 0.3748], ["C", "1a", 0.3577, 0.4262, 0.9324], ["C", "1a", 0.3388, 0.1667, 0.6066], ["C", "1a", 0.3467, 0.3542, 0.4532], ["C", "1a", 0.3733, 0.8915, 0.7478], ["C", "1a", 0.4104, 0.4367, 0.6082], ["C", "1a", 0.409, 0.3438, 0.6859], ["C", "1a", 0.4213, 0.792, 0.4745], ["C", "1a", 0.484, 0.4298, 0.8548], ["C", "1a", 0.5245, 0.699, 0.9917], ["C", "1a", 0.5319, -0.0136, 0.743], ["C", "1a", 0.5559, 0.9338, 0.6034], ["C", "1a", 0.6011, 0.6206, 0.9251], ["C", "1a", 0.6006, 0.8779, 0.0637], ["C", "1a", 0.6649, 0.1311, 0.8726], ["C", "1a", 0.7159, 0.0269, 0.6028], ["C", "1a", 0.7563, 0.9763, 0.0651], ["C", "1a", 0.7606, 0.7165, 0.9254], ["C", "1a", 0.7739, 0.7456, 0.5132], ["C", "1a", 0.7853, -0.0026, 0.4806], ["C", "1a", 0.7807, 0.5977, 0.4619], ["C", "1a", 0.7965, 0.8384, 0.4328], ["C", "1a", 0.8199, 0.2177, 0.8673], ["C", "1a", 0.8113, 0.5424, 0.3308], ["C", "1a", 0.8287, 0.7834, 0.3022], ["C", "1a", 0.8387, 0.8996, 0.9966], ["C", "1a", 0.8424, 0.1617, 0.7312], ["C", "1a", 0.8358, 0.6362, 0.2512], ["C", "1a", 0.8467, 0.6413, 0.8635], ["C", "1a", 0.9578, 0.1658, 0.5584], ["H", "1a", 0.0589, 0.1563, 0.5303], ["H", "1a", 0.0599, 0.1388, 0.0542], ["H", "1a", 0.0718, 0.685, 0.8289], ["H", "1a", 0.1222, 0.6841, 0.6239], ["H", "1a", 0.2054, 1.0032, 0.9456], ["H", "1a", 0.1649, 0.596, 0.3847], ["H", "1a", 0.2299, 0.3217, 0.8684], ["H", "1a", 0.2208, -0.0534, 0.3919], ["H", "1a", 0.2316, 0.1147, 0.2542], ["H", "1a", 0.3351, 0.0931, 0.6661], ["H", "1a", 0.356, 0.9303, 0.8539], ["H", "1a", 0.3517, 0.4281, 0.3938], ["H", "1a", 0.4402, 0.7528, 0.3692], ["H", "1a", 0.4637, 0.5743, 0.6681], ["H", "1a", 0.5393, 0.3636, 0.8856], ["H", "1a", 0.6426, 0.1718, 0.9761], ["H", "1a", 0.7174, -0.0079, 0.3817], ["H", "1a", 0.7492, 0.7869, 0.6154], ["H", "1a", 0.7618, 0.5257, 0.5245], ["H", "1a", 0.7876, 0.5026, 0.8103], ["H", "1a", 0.82, 0.115, 0.1226], ["H", "1a", 0.8166, 0.4272, 0.2917], ["H", "1a", 0.8482, 0.8566, 0.2403], ["H", "1a", 0.8605, 0.595, 0.1491], ["O", "1a", 0.4158, 0.2783, 0.0496], ["O", "1a", 0.3691, 0.5844, 0.98], ["O", "1a", 0.416, 0.5024, 0.191], ["O", "1a", 0.9234, 0.4003, 0.5919], ["O", "1a", 0.9581, 0.2765, 0.3889], ["O", "1a", 0.9921, 0.233, 0.7121], ["N", "1a", 0.4031, 0.4028, 0.0724], ["N", "1a", 0.9472, 0.295, 0.5103], ["Br", "1a", 0.4922, -0.0201, 0.1599], ["Br", "1a", 1.0044, 0.4054, 0.0373]], "relaxed_in": "r²SCAN+rVV10", "starting_structure": "a measured one from the Crystallography Open Database"}, "ground_state": {"method": "r²SCAN+rVV10", "program": "dft", "energy_above_hull_meV_per_atom": 352, "magnetic_order": "none"}, "notes_on_the_results": {"notes": ["Every transition is moved up by 0.93 eV, which makes the least direct gap 3.25 eV, as in HSE06. That is also its band gap, to within 0.02 eV.", "The transition across r²SCAN+rVV10's least direct gap, at the zone-boundary point k = (0.5, 0, 0), is weak: its Kane energy 2|p|²/m is 0.02 eV, as a mean over polarisations. The first transition at that point whose mean Kane energy is 1 eV or more lies 1.46 eV higher.", "Some polarisation reaches 1 per μm at 3.25 eV, but from 3.59 to 3.81 eV none does, and only at 3.94 eV do they all. The first polarisation lies at 22° from b and the last at 49° from c, 84° apart. In between, the strongest absorption falls back to 0.00 per μm, at 3.68 eV.", "Up to 10 eV, the mean ε₂, smoothed by 0.1 eV, has 5 peaks, of which the lowest in energy and the most prominent are 1.5 at 4.2 eV, 4.5 at 5.1 eV, 5.4 at 6.1 eV and 1.6 at 7.7 eV.", "A weaker band lies below the main absorption, and the onset at 1 per μm may be either's.", "The remaining notes are on the crystal's structure and ground state.", "The crystal's relaxation moved far from the starting structure.", "Its volume ends 7% smaller than in the measured structure from which it began. The calculation leaves out thermal and zero-point expansion."]}, "run_times": {"this_property": ["HSE06 single point with band energies (70 atoms, 12 k-points, bands at 6 k-points): 46 s on 32 vCPUs (Intel Xeon).", "r²SCAN+rVV10 single point with independent-particle optics (70 atoms, 3×3×3 k-mesh, 291 bands, k·p interpolation between the k-points): 2.6 min on 16 vCPUs (Intel Xeon).", "r²SCAN+rVV10 single point with independent-particle optics (70 atoms, 3×3×3 k-mesh, 1 k-point for the optics, 92 empty bands): 60 s on 16 vCPUs (AMD EPYC).", "Together these used 83 vCPU-minutes."]}}